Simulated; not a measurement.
{"formula": "La2Pd2O5", "space_group": "P4_2/m", "property": "point defect", "of": {"defect": "Mn on Pd's site"}, "method": {"name": "r²SCAN supercell at one k-point, searched from several starting structures in PBEsol, relaxed in VASP, given its energies by single points in our DFT code, corrected for its size, and set against HSE06's band edges", "program": "VASP 6.6.1 for the supercells' structures, with our DFT code for their energies, our DFT code for the band edges and the permittivity, and pydefect 0.10.1 for the correction", "known_error": "Twenty-nine levels of Ti to Cu, nearly all in tetrahedral semiconductors, were 0.2 eV from measured ones on average, but both in gaps of over 3.5 eV were 0.8 too high; formation energies were 0.5 eV off for Schottky and Frenkel pairs, nearly all in halides, and a like calculation of neutral oxygen vacancies was 0.8 eV off. All those tests but the oxygen vacancies' had VASP's energies for the supercells, and not our DFT code's. The cells weren't relaxed again in our DFT code, which would usually change the energies only slightly."}, "notes": ["Charges from +3 to −1 were calculated, in a supercell of 72 atoms whose images lie 11.0 Å apart. There, at one mean-value k-point, away from Γ, VASP relaxed 27 defect structures with PBEsol, and then, with r²SCAN, the best at each charge that the defect held. A relaxation stops, often at its first step in the second functional, once it is predicted to gain under 4 meV more in the first or 8 meV in the second, and that gain is counted. One that runs out of steps may have up to 50 meV left. The size correction (after Kumagai and Oba) uses a static permittivity of 17.4 to 18.0 by axis.", "Where Mn has a partly filled d or f shell, its levels are less sure, since r²SCAN misplaces such a shell. This method has missed carriers that trap themselves on low-spin Co in its oxides, so it may miss one on Pd here, and a level near a band edge may in truth be deeper.", "The remaining notes are on the crystal's structure and ground state.", "In our tests on compounds of Rh, Ir, Pd, Pt or Au with oxygen or a halogen, the gap in r²SCAN was typically 30 to 50% narrower than HSE06's, which may itself be too wide."], "caution": "Some of these results are doubtful; see the notes after them.", "structure": {"cell": {"a": 6.711, "c": 5.625}, "sites": [["La", "4j", 0.1078, 0.2632, 0], ["Pd", "4j", 0.4052, 0.6898, 0], ["O", "2e", 0, 0, 0.25], ["O", "8k", 0.2018, 0.5944, 0.2423]], "relaxed_in": "r²SCAN", "starting_structure": "a measured one from the Crystallography Open Database"}, "values": {"host_band_gap_eV": 2.87, "stable_charges": [1, 0], "transition_levels": [{"charges": "+1/0", "above_valence_band_eV": 2.85, "below_conduction_band_eV": 0.02}], "formation_energy_with_fermi_level_at_valence_band_top_eV": {"+2": -0.18, "+1": -0.42, "0": 2.43}, "formation_energy_with_fermi_level_in_mid_gap_eV": 1.01, "growth_for_these_energies": {"favours_the_defect": "most", "chemical_potentials_from_elements_at_0_K_eV": {"Mn": -3.64, "Pd": 0.0}, "in_equilibrium_with": ["elemental Pd", "solid La₂MnO₅ (structure by analogy)"]}, "unpaired_electrons": {"+1": 4, "0": 3}}, "ground_state": {"method": "r²SCAN", "program": "our DFT code", "energy_above_hull_meV_per_atom": 0, "magnetic_order": "none"}, "notes_on_the_results": {"notes": ["Aligned by the mean electrostatic potential, HSE06's valence-band top lies 0.78 eV below r²SCAN's, and its conduction-band bottom 0.64 eV above r²SCAN's, whose gap is 1.45 eV with the supercell's settings. Unless it is said below, a deep level stays put while those edges move, so its depth changes by that edge's shift.", "The formation energies and levels are from single points in our DFT code with r²SCAN, at the same k-point, on the structures that VASP relaxed: the perfect cell's and the defect's at charges of +3, +2, +1, 0 and −1. The elements' energies are our DFT code's too, as the chemical potentials are. The structures, the spins and the orbitals that decide which states count are VASP's. So are r²SCAN's own gap and band edges above.", "At a charge of 0 the electron has a wide orbital made of the band's own states, so that electron's energy is counted from the conduction-band bottom, and moves with it from r²SCAN to HSE06.", "At a charge of +1, with four unpaired electrons and 94% of the atoms' spin on one Mn, it has 4 O at 1.92 Å, where Pd had 4 O at 2.03 to 2.06 Å. At a charge of 0, with three unpaired electrons and 80% of the atoms' spin on one Mn, it has 4 O at 1.92 Å, where Pd had 4 O at 2.03 to 2.06 Å.", "These numbers aren't settled, and are only for information. With the Fermi level at the valence-band top, the formation energy came out at 3.01 eV at a charge of +3 and 5.60 eV at −1.", "O₂ is taken as no richer than at 1000 K and 1 bar, and all else is at 0 K. With the Fermi level less than 0.42 eV above the valence-band top its energy is below zero, so it would form until it had pushed the Fermi level back.", "At a charge of +2, where it isn't stable, the last carriers may be the band's own, which only so small a cell holds near the defect. Only the nearest neighbours are listed, so longer bonds may be left out. In such a compound of Pd, HSE06's gap may be too wide as well as too narrow, and the levels' depths err with it. The edges' error also passes into the formation energies of charged states, and of those with a shallow or localised carrier."]}, "run_times": {"this_property": ["Our DFT code, r²SCAN single point, 7 runs: from 9 s (18 atoms, 36 k-points) to 2.0 min (72 atoms, 1 k-point, spin-polarised, charged cell) on 4 vCPUs, summing to 9.2 min.", "Our DFT code, HSE06 single point with band energies (18 atoms, 54 k-points, bands at 2 k-points): 1.9 min on 16 vCPUs (AMD EPYC).", "Our DFT code, r²SCAN single point with band energies (18 atoms, 90 k-points, bands at 4 k-points): 11 s on 4 vCPUs (AMD EPYC).", "Our DFT code, r²SCAN DFPT Γ-point phonons, permittivity and Born charges with their ground state (18 atoms, 54 k-points, further k-points of its own for the field's response): 55 s on 16 vCPUs (AMD EPYC).", "pydefect, finite-size charge corrections, 28 runs: 1 to 4 s each on 4 vCPUs, summing to 66 s.", "Its runs, timed or not, include those on the perfect crystal, and any on an element, but not those behind its hull of competing phases."]}}